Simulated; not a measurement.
{"formula": "Sc5Si3", "space_group": "P6_3/mcm", "property": "relaxed structure and ground state", "method": {"name": "r²SCAN", "program": "dft", "in_general": "The crystal is relaxed with density functional theory in a plane-wave PAW code, using r²SCAN, a meta-GGA functional, with spin. DFT starts from a learned potential's guess (PET-MAD or PET-OMat) where that lies near the starting structure, and from the starting structure too where the guess goes far. A few collinear magnetic orders are tried wherever a moment survives, and the relaxation keeps the starting symmetry unless such an order lowers it. All this is at 0 K, for perfectly ordered crystals, without zero-point energy, spin–orbit coupling, a Hubbard U or long-range dispersion forces."}, "structure": {"cell": {"a": 7.889, "c": 5.833}, "sites": [["Sc", "4d", "1/3", "2/3", 0], ["Sc", "6g", 0.2421, 0, 0.25], ["Si", "6g", 0.6058, 0, 0.25]], "relaxed_in": "r²SCAN", "starting_structure": "a calculated one from the Materials Project", "before_relaxation": {"space_group": "P6_3/mcm", "cell": {"a": 7.895, "c": 5.845}, "sites": [["Sc", "4d", "1/3", "2/3", 0], ["Sc", "6g", 0.2415, 0, 0.25], ["Si", "6g", 0.6053, 0, 0.25]]}}, "values": {"volume_Å3_per_atom": 19.65, "density_g_per_cm3": 3.26, "formation_energy_eV_per_atom": -0.81, "cohesive_energy_eV_per_atom": 5.08, "band_gap_eV": 0.0, "magnetic_order": "none"}, "notes_on_the_results": {"notes": ["Relaxed Sc₅Si₃: space group P6_3/mcm, 16 atoms in the primitive cell, 19.65 Å³ per atom, 3.26 g/cm³", "Neighbours: Sc1 has 6 Si at 2.83 Å and 8 Sc (2 at 2.92 and 6 at 3.38 Å). Sc2 has 5 Si (2 at 2.72, 1 at 2.87 and 2 at 3.15 Å) and 10 Sc (2 at 3.31, 4 at 3.38 and 4 at 3.49 Å). Si has 9 Sc at 2.72 to 3.15 Å. The shortest Si–Si distance is 3.36 Å.", "Formation energy: −0.810 eV per atom, from hcp Sc (space group P6_3/mmc, ferromagnetic in r²SCAN, unlike the real metal; the moments lower it by about 40 meV per atom) and Si (space group Fd-3m).", "Cohesive energy: 5.08 eV per atom, from free atoms. The elements' own are Sc 4.03, Si 4.67. The calculated values leave out spin–orbit coupling, which lowers the cohesive energy of this crystal by 0.02 eV per atom, to 5.06. That estimate has only the changes in the elements' own cohesive energies.", "Magnetism: no moments. No lower state came from starting with parallel or opposed spins.", "Band gap (r²SCAN): none, so it is a metal. The density of states at the Fermi level, averaged over about 0.1 eV, is 0.60 per eV per atom."]}, "run_times": {"this_calculation": ["r²SCAN single point, 7 runs (16 atoms): from 8 s (150 k-points, light settings) to 27 s (150 k-points, spin-polarised, light settings) on 4 vCPUs (AMD EPYC), summing to 1.8 min.", "r²SCAN single point, 6 runs: from 8 s (16 atoms, 441 k-points) to 37 s (32 atoms, 108 k-points, spin-polarised, light settings) on 16 vCPUs (AMD EPYC), summing to 1.9 min.", "r²SCAN relaxation (16 atoms, 175 k-points, 3 steps): 6 s on 16 vCPUs (AMD EPYC).", "r²SCAN single point with band energies (16 atoms, 175 k-points, bands at 92 k-points): 11 s on 16 vCPUs (AMD EPYC).", "Together these used 42 vCPU-minutes."]}}